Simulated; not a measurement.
{"material": "amorphous SiO₂/largely crystalline HfO₂ with an oxide layer of 75% Mg and 25% Li", "family": "dipole layers between amorphous silica and largely crystalline hafnia", "design": {"dopant": "Mg", "codopant": "Li", "share": 25}, "added_cations_1e14_per_cm2": {"Li": 1.81, "Mg": 5.44}, "method": "Learned potentials made this structure. NEP89 quenched the two films, and PET-MAD relaxed them, and then, with every mass set to 25 u, melted the middle of the stack at 5000 K, held it at 3200 K for 4.5 ps, cooled it to 1400 K in 9 ps and then to 100 K, and relaxed it. r²SCAN at 500 eV (PAW, Γ point, dipole correction) then relaxed it for up to 12 steps, towards 0.12 eV/Å. Atoms tagged 0 stayed where the potentials put them, and those tagged 2 moved as one body. The undoped stacks' and crystalline oxides' values were calculated beforehand in the DFT code, with the same PAW files. A threshold shift is the vacuum step of a blank, which is the same stack with a layer of HfO₂, less this stack's.", "check_against_measurements": "This method missed its check: for six elements, differences between mean shifts were 0.32 V off, where 0.25 was allowed and predicting no change gives 0.44. That supports a large change's direction, and not its size. The other quantities are unchecked. No measured shift was compared for Li.", "limits": "There is no silicon channel, gate metal or fixed charge, and the layer was put at the interface by hand. The potentials have no explicit long-range electrostatics. PET-MAD's energies favour large dipoles more than r²SCAN's do, so it probably exaggerates differences between layers. The slab's free faces can set its gap. The melt's height is fixed by an assumed volume for each oxide, which the added thickness mostly repeats.", "note": "This is one small glass. Its step scatters from glass to glass by 0.6 to 1.2 V, depending on the layer, so only the mean of many is a prediction. A state's shares are as the DFT code divides it among the atoms, and another division would give other shares.", "zero_of_the_shifts": "The blank only adds HfO₂ to HfO₂, which should shift nothing, yet its vacuum step lies 0.26 ± 0.05 V from that of the stack with no layer, for an unknown cause. So the zero of these shifts is unsure by about that much, and those from the blank were mostly more negative than the measured ones.", "threshold_shift_of_all_cells_V": {"mean": -0.521, "standard_error": 0.086, "cells": 126, "mean_from_the_stack_with_no_layer": -0.262}, "r2SCAN": {"vacuum_step_hafnia_less_silica_eV": -0.491, "slab_gap_eV": 3.945, "highest_filled_state_shares": {"Si": 0.0, "O": 0.95, "Hf": 0.05, "Mg": 0.0, "Li": 0.0}, "lowest_empty_state_shares": {"Si": 0.03, "O": 0.54, "Hf": 0.34, "Mg": 0.08, "Li": 0.01}, "threshold_shift_V": -1.109, "largest_force_left_eV_per_angstrom": 0.108, "dopants": {"Li": {"effective_coordination_number": 3.39, "oxygen_bond_angstrom": 1.997, "share_of_its_oxygens_on_Si": 0.0, "share_of_its_oxygens_on_Hf": 1.0}, "Mg": {"effective_coordination_number": 3.84, "oxygen_bond_angstrom": 2.0, "share_of_its_oxygens_on_Si": 0.29, "share_of_its_oxygens_on_Hf": 0.76}}, "Si_O_Si_bridges": 44, "oxygens_on_one_Si": 8, "O_O_bonds": 0}, "structure_from_the_learned_potentials": {"cell_angstrom": [10.5, 10.5, 28.0], "elements": "Si Si Si Si O Si O O O O O O O O Si O Si O O O O Si Si O Si O Si Si O Si O Si O O Si O O Si Si O Si O O O Si O Si O O O O O O O O Si O O O Si O O O O O O Si O O O Si O O O O Hf Hf Hf O O Hf O Hf O Hf O O Hf O O Hf Hf O O Hf Hf O O Hf Hf O O O O Hf O O Hf O Hf O O Hf O O O O O O O Hf O O O O Hf Hf O O O O O Hf Hf O O O O O O O O Hf Hf Mg O Mg O O Li O O O O Mg Mg Mg Li Mg", "tags": "101101010100101010011001100100000010100100011100110111110010110101011110122222222111122111122121111111221112212121212212111211212211122212122222111111111111111", "positions_angstrom": [[3.57, 0.07, 11.832], [0.029, 0.477, 6.315], [5.607, 2.052, 11.623], [1.605, 1.654, 10.13], [0.359, 4.674, 5.676], [9.274, 2.517, 11.093], [9.82, 3.483, 7.698], [6.528, 0.876, 11.036], [0.684, 6.24, 7.886], [7.763, 9.239, 12.256], [0.181, 1.954, 5.664], [3.672, 9.9, 7.967], [0.155, 7.187, 10.325], [10.15, 7.222, 5.687], [4.536, 4.085, 9.528], [7.643, 7.976, 5.765], [10.38, 5.972, 9.237], [6.54, 6.491, 7.563], [8.519, 3.264, 5.395], [4.416, 9.812, 10.698], [0.808, 8.827, 12.082], [5.299, 6.483, 8.575], [2.772, 0.63, 7.366], [1.553, 7.034, 14.485], [7.872, 10.494, 11.319], [7.267, 3.893, 7.617], [9.726, 9.904, 8.836], [1.917, 4.475, 10.863], [4.418, 3.445, 8.066], [9.18, 8.419, 6.192], [9.658, 9.838, 5.516], [4.358, 3.107, 6.496], [4.987, 6.878, 5.484], [2.139, 1.494, 8.594], [9.218, 4.598, 13.56], [1.559, 10.446, 6.524], [2.906, 9.826, 13.124], [0.732, 6.16, 6.256], [6.57, 6.749, 5.975], [5.121, 7.965, 9.179], [3.713, 6.039, 6.147], [9.44, 8.628, 7.811], [3.912, 6.239, 7.751], [4.917, 2.818, 10.407], [3.925, 9.014, 9.366], [1.767, 5.073, 12.341], [8.556, 4.02, 8.572], [9.779, 0.637, 7.76], [4.407, 1.285, 12.43], [0.559, 9.725, 14.6], [2.232, 6.563, 5.754], [0.026, 1.893, 10.238], [5.615, 5.294, 9.615], [8.794, 1.213, 11.925], [8.329, 3.135, 9.912], [1.113, 8.503, 10.474], [7.074, 5.351, 5.324], [8.817, 5.601, 8.895], [10.458, 4.036, 14.471], [9.993, 3.36, 6.087], [0.568, 4.714, 9.995], [2.208, 0.424, 11.002], [3.708, 4.437, 5.799], [0.629, 9.697, 9.535], [3.584, 1.677, 6.407], [2.146, 2.881, 11.065], [7.146, 3.866, 5.993], [3.206, 4.888, 10.01], [2.603, 8.197, 9.951], [8.525, 10.075, 9.874], [1.279, 10.058, 13.184], [5.812, 2.971, 5.762], [0.809, 2.463, 18.234], [0.926, 6.438, 22.623], [7.929, 6.438, 22.616], [4.429, 10.319, 21.145], [6.178, 2.484, 22.246], [7.928, 10.321, 21.147], [6.178, 3.954, 20.853], [9.68, 6.483, 20.66], [9.677, 2.483, 22.252], [9.339, 6.18, 13.122], [4.423, 9.542, 16.94], [7.928, 5.235, 19.07], [10.343, 1.236, 15.088], [6.179, 6.482, 20.66], [9.679, 3.955, 20.862], [3.61, 1.934, 15.744], [8.342, 8.49, 15.156], [4.836, 5.927, 14.295], [8.566, 9.021, 16.937], [7.929, 5.069, 21.143], [7.924, 3.631, 22.673], [0.821, 5.263, 18.826], [0.929, 5.071, 21.148], [5.604, 4.107, 14.25], [5.88, 2.751, 15.73], [10.282, 7.831, 17.301], [0.889, 4.081, 17.06], [2.498, 1.116, 18.569], [8.489, 1.917, 15.218], [6.191, 3.151, 12.623], [2.675, 1.235, 20.663], [2.677, 9.207, 20.862], [9.605, 1.182, 18.6], [0.874, 0.025, 19.071], [3.637, 3.377, 14.285], [0.926, 10.321, 21.148], [6.18, 1.232, 20.663], [6.157, 6.236, 18.471], [2.674, 6.486, 20.665], [8.311, 2.519, 17.909], [4.428, 5.07, 21.144], [8.165, 10.298, 19.013], [4.43, 6.436, 22.618], [3.144, 8.107, 16.284], [9.677, 9.206, 20.857], [4.429, 3.629, 22.671], [4.534, 5.198, 19.034], [6.179, 9.204, 20.856], [7.878, 3.731, 16.445], [4.29, 10.402, 18.838], [2.486, 5.155, 16.615], [0.928, 1.189, 22.623], [9.539, 4.914, 16.912], [9.553, 6.342, 18.508], [2.678, 2.483, 22.248], [9.421, 3.694, 12.19], [7.927, 8.88, 22.673], [0.925, 8.881, 22.674], [9.838, 0.191, 16.771], [6.395, 5.012, 16.871], [3.188, 6.41, 15.288], [2.677, 7.734, 22.25], [4.429, 8.878, 22.672], [0.928, 3.632, 22.676], [7.839, 7.652, 18.282], [7.928, 1.189, 22.622], [3.568, 2.584, 17.591], [4.427, 1.187, 22.617], [2.678, 3.956, 20.859], [9.678, 1.234, 20.666], [6.178, 7.732, 22.246], [9.677, 7.733, 22.246], [8.274, 7.846, 13.408], [7.785, 4.485, 14.386], [1.684, 3.365, 13.594], [5.206, 7.941, 18.024], [0.863, 1.156, 13.208], [2.774, 5.936, 18.769], [6.599, 9.914, 16.906], [1.446, 2.402, 15.607], [2.66, 0.228, 16.757], [4.792, 0.364, 15.386], [6.434, 9.335, 18.827], [0.705, 6.656, 12.838], [1.136, 8.429, 15.968], [4.973, 3.616, 18.166], [6.706, 0.911, 15.601]]}, "structure_after_r2SCAN": {"cell_angstrom": [10.5, 10.5, 28.0], "elements": "Si Si Si Si O Si O O O O O O O O Si O Si O O O O Si Si O Si O Si Si O Si O Si O O Si O O Si Si O Si O O O Si O Si O O O O O O O O Si O O O Si O O O O O O Si O O O Si O O O O Hf Hf Hf O O Hf O Hf O Hf O O Hf O O Hf Hf O O Hf Hf O O Hf Hf O O O O Hf O O Hf O Hf O O Hf O O O O O O O Hf O O O O Hf Hf O O O O O Hf Hf O O O O O O O O Hf Hf Mg O Mg O O Li O O O O Mg Mg Mg Li Mg", "tags": "101101010100101010011001100100000010100100011100110111110010110101011110122222222111122111122121111111221112212121212212111211212211122212122222111111111111111", "positions_angstrom": [[3.68, 0.107, 11.753], [0.029, 0.477, 6.315], [5.751, 2.033, 11.67], [1.639, 1.634, 10.136], [0.359, 4.674, 5.676], [9.334, 2.496, 11.047], [9.82, 3.483, 7.698], [6.586, 0.756, 11.175], [0.684, 6.24, 7.886], [8.031, 9.191, 12.323], [0.181, 1.954, 5.664], [3.672, 9.9, 7.967], [0.115, 7.229, 10.262], [10.15, 7.222, 5.687], [4.628, 4.053, 9.537], [7.643, 7.976, 5.765], [10.391, 5.971, 9.247], [6.54, 6.491, 7.563], [8.519, 3.264, 5.395], [4.51, 9.88, 10.594], [1.002, 8.648, 12.152], [5.299, 6.483, 8.575], [2.772, 0.63, 7.366], [2.205, 6.874, 14.617], [7.988, 10.447, 11.374], [7.267, 3.893, 7.617], [9.726, 9.904, 8.836], [1.996, 4.458, 10.874], [4.418, 3.445, 8.066], [9.18, 8.419, 6.192], [9.658, 9.838, 5.516], [4.358, 3.107, 6.496], [4.987, 6.878, 5.484], [2.139, 1.494, 8.594], [9.597, 4.492, 13.484], [1.559, 10.446, 6.524], [3.157, 9.735, 13.012], [0.732, 6.16, 6.256], [6.57, 6.749, 5.975], [5.132, 7.96, 9.176], [3.713, 6.039, 6.147], [9.44, 8.628, 7.811], [3.912, 6.239, 7.751], [5.14, 2.834, 10.415], [3.944, 9.02, 9.348], [2.001, 5.061, 12.357], [8.556, 4.02, 8.572], [9.779, 0.637, 7.76], [4.434, 1.364, 12.395], [1.164, 9.591, 14.757], [2.232, 6.563, 5.754], [0.064, 1.87, 10.18], [5.665, 5.301, 9.602], [8.87, 1.221, 11.912], [8.347, 3.103, 9.889], [1.134, 8.465, 10.487], [7.074, 5.351, 5.324], [8.817, 5.601, 8.895], [10.799, 3.787, 14.318], [9.993, 3.36, 6.087], [0.65, 4.763, 10.021], [2.286, 0.405, 10.966], [3.708, 4.437, 5.799], [0.601, 9.697, 9.612], [3.584, 1.677, 6.407], [2.19, 2.859, 11.047], [7.146, 3.866, 5.993], [3.291, 4.836, 10.014], [2.628, 8.208, 9.939], [8.517, 10.071, 9.864], [1.538, 9.864, 13.224], [5.812, 2.971, 5.762], [1.632, 2.29, 18.536], [1.828, 6.25, 22.674], [8.832, 6.249, 22.667], [5.331, 10.13, 21.197], [7.08, 2.295, 22.297], [8.831, 10.132, 21.198], [7.081, 3.766, 20.904], [10.583, 6.294, 20.712], [10.58, 2.295, 22.304], [9.745, 6.1, 13.183], [5.249, 9.418, 16.974], [8.858, 5.094, 19.076], [10.878, 1.207, 15.097], [7.082, 6.293, 20.712], [10.582, 3.766, 20.913], [4.226, 1.8, 15.698], [9.024, 8.327, 15.173], [5.56, 5.885, 14.37], [9.351, 8.881, 16.933], [8.831, 4.88, 21.194], [8.827, 3.443, 22.724], [1.76, 5.158, 18.978], [1.831, 4.882, 21.2], [6.186, 4.021, 14.373], [6.182, 2.64, 15.848], [11.102, 7.746, 17.352], [1.993, 3.883, 17.419], [3.305, 0.945, 18.644], [9.021, 1.884, 15.355], [6.462, 3.04, 12.678], [3.578, 1.046, 20.715], [3.58, 9.018, 20.913], [10.435, 1.018, 18.657], [1.744, -0.19, 19.098], [4.115, 3.426, 14.382], [1.829, 10.133, 21.2], [7.083, 1.043, 20.714], [7.041, 6.08, 18.531], [3.577, 6.297, 20.716], [9.249, 2.438, 17.949], [5.331, 4.881, 21.196], [9.009, 10.128, 19.066], [5.332, 6.247, 22.67], [3.951, 8.024, 16.298], [10.58, 9.017, 20.908], [5.332, 3.44, 22.723], [5.426, 5.033, 19.061], [7.082, 9.015, 20.908], [8.912, 3.726, 16.53], [5.151, 10.28, 18.857], [3.444, 5.125, 16.799], [1.83, 1.0, 22.675], [10.628, 4.746, 16.984], [10.457, 6.228, 18.559], [3.581, 2.294, 22.3], [9.56, 3.72, 12.056], [8.829, 8.691, 22.725], [1.828, 8.692, 22.725], [10.543, 0.115, 16.8], [7.285, 4.825, 16.925], [3.903, 6.327, 15.348], [3.58, 7.545, 22.301], [5.331, 8.69, 22.724], [1.831, 3.443, 22.727], [8.693, 7.5, 18.297], [8.831, 1.0, 22.674], [3.975, 2.6, 17.527], [5.33, 0.998, 22.669], [3.581, 3.767, 20.911], [10.58, 1.046, 20.718], [7.081, 7.543, 22.297], [10.58, 7.544, 22.298], [8.632, 7.769, 13.43], [8.262, 4.344, 14.429], [2.194, 3.569, 13.785], [6.051, 7.783, 18.057], [0.923, 0.868, 13.149], [3.758, 5.963, 18.844], [7.374, 9.831, 16.949], [1.999, 2.32, 15.603], [3.43, 0.096, 16.812], [5.479, 0.224, 15.37], [7.252, 9.223, 18.872], [1.111, 6.631, 13.109], [1.976, 8.453, 16.117], [5.555, 3.749, 17.668], [7.306, 0.913, 15.734]]}, "run_times": ["melt and quench of 2 cells with the learned potential PET-MAD, 64 runs (159 atoms): 2,486 to 4,878 s each on 4 vCPUs (AMD EPYC, Intel Xeon).", "r²SCAN relaxation, 127 runs (159 atoms): 87 to 1,360 s each on 16 vCPUs (AMD EPYC, Intel Xeon).", "HSE06 single point, 4 runs (159 atoms): 569 to 758 s each on 16 vCPUs (Intel Xeon)."]}